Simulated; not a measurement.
{"formula": "Tl5Hg2I4Br5", "space_group": "I4/mcm", "property": "band gap under pressure", "method": {"name": "r²SCAN+rVV10, from cells of slightly less and more volume with the shape and atoms relaxed, at 0 K", "program": "dft", "known_error": "In our tests of r²SCAN on nine mostly stiff crystals without moments, the gap's dE/d ln V was on average 1.0 eV from the measured one and its dE/dP 7 meV per GPa, though a soft crystal's error per GPa can be many times that."}, "notes": ["The slopes leave out spin–orbit coupling, which can change them.", "The remaining notes are on the crystal's structure and ground state.", "Without spin–orbit coupling, the gap in r²SCAN+rVV10 of a halide of Tl or Pb is typically about 10% too narrow.", "With spin–orbit coupling a gap in r²SCAN+rVV10 is usually too narrow, so it needn't be nearer the real one than the gap without."], "caution": "The crystal's structure or ground state is in some doubt; see the notes after the results.", "structure": {"cell": {"a": 8.524, "c": 30.334}, "sites": [["Tl", "4a", 0, 0, 0.25], ["Tl", "8f", 0, 0, 0.1084], ["Tl", "8h", 0.148, 0.648, 0], ["Hg", "8g", 0, 0.5, 0.1408], ["I", "16l", 0.1927, 0.6927, 0.1891], ["Br", "4c", 0, 0, 0], ["Br", "16l", 0.1583, 0.6583, 0.425]], "relaxed_in": "r²SCAN+rVV10", "starting_structure": "a measured one from the Crystallography Open Database"}, "values": {"gap_slope_with_pressure_meV_per_GPa": -147, "gap_slope_with_log_volume_eV": 3.02, "least_direct_gap_slope_with_log_volume_eV": 3.28, "hydrostatic_bulk_modulus_GPa": 20.6}, "ground_state": {"method": "r²SCAN+rVV10", "program": "dft", "energy_above_hull_meV_per_atom": 0, "band_gap_eV": 2.32, "band_gap_with_spin_orbit_eV": 2.16, "magnetic_order": "none"}, "notes_on_the_results": {"notes": ["With 2% less and more volume (steps of 0.02 in ln V), and the shape and atoms relaxed, the pressure changes by +0.44 and −0.39 GPa, which is a bulk modulus of 20.6 GPa. Each 1% of volume changes a by 0.36% and c by 0.28%.", "The r²SCAN+rVV10 gap changes by −61 meV when squeezed and by +60 meV when stretched, so dE/d ln V is 3.02 eV and dE/dP is −146.6 meV per GPa.", "The least direct gap changes by −66 meV when squeezed and by +65 meV when stretched, so its dE/d ln V is 3.28 eV and its dE/dP is −159.2 meV per GPa.", "The remaining notes are on the crystal's structure and ground state.", "The ground state's band edges weren't searched for again with spin–orbit coupling, so its gap with that may be too wide."]}, "run_times": {"this_property": ["r²SCAN+rVV10 relaxation in a fixed cell, 7 runs (32 atoms, 36 k-points): from 25 s (1 step) to 79 s (4 steps) on 16 vCPUs, summing to 5.0 min.", "r²SCAN+rVV10 single point with band energies, 3 runs (32 atoms, 9 k-points, bands at 26 k-points): 26 to 46 s each on 16 vCPUs, summing to 98 s.", "Together these used 1.8 vCPU-hours."]}}